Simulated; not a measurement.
{"formula": "BaCoF4", "space_group": "Cmc2_1", "property": "relaxed structure and ground state", "method": {"name": "PBEsol", "program": "dft", "in_general": "The crystal is relaxed with density functional theory in a plane-wave PAW code, using PBEsol, a GGA functional, with spin. DFT starts from a learned potential's guess (PET-MAD or PET-OMat) where that lies near the starting structure, and from the starting structure too where the guess goes far. A few collinear magnetic orders are tried wherever a moment survives, and the relaxation keeps the starting symmetry unless such an order lowers it. All this is at 0 K, for perfectly ordered crystals, without zero-point energy, spin–orbit coupling, a Hubbard U or long-range dispersion forces."}, "caution": "Some of these results are doubtful; see the notes after them.", "values": {"volume_Å3_per_atom": 14.59, "density_g_per_cm3": 5.17, "formation_energy_eV_per_atom": -2.77, "band_gap_eV": 0.42, "least_direct_gap_eV": 0.42, "magnetic_order": "antiferromagnetic", "net_spin_moment_μB_per_formula_unit": 0.0, "largest_atomic_spin_moment_μB": 2.46}, "structure": {"cell": {"a": 4.16, "b": 14.517, "c": 5.797}, "sites": [["Ba", "4a", 0, 0.1464, 0], ["Co", "4a", 0, 0.4124, 0.0453], ["F", "4a", 0, 0.0787, 0.5531], ["F", "4a", 0, 0.2994, 0.2419], ["F", "4a", 0, 0.3344, 0.767], ["F", "4a", 0, 0.4709, 0.3663]], "relaxed_in": "PBEsol", "starting_structure": "a measured one from the Crystallography Open Database", "before_relaxation": {"space_group": "Cmc2_1", "cell": {"a": 4.217, "b": 14.657, "c": 5.866}, "sites": [["Ba", "4a", 0, 0.1476, 0], ["Co", "4a", 0, 0.4129, 0.0395], ["F", "4a", 0, 0.0796, 0.5461], ["F", "4a", 0, 0.3004, 0.2392], ["F", "4a", 0, 0.3332, 0.7642], ["F", "4a", 0, 0.4716, 0.3604]]}}, "measured": ["Measured at an unlisted temperature: a = 4.217 Å, b = 14.657 Å and c = 5.866 Å (Kim et al., Journal of the American Chemical Society, 2010; COD 4103704). The relaxed volume is 3.4% smaller. In the measured cell, the relaxed fractional coordinates put every atom within 0.03 Å of its measured place."], "notes_on_the_results": {"notes": ["Relaxed BaCoF₄: space group Cmc2_1, 12 atoms in the primitive cell, 14.59 Å³ per atom, 5.17 g/cm³", "Neighbours: Ba has 11 F at 2.61 to 3.35 Å [2 more F at 3.92 Å]. Co has 6 F at 1.97 to 2.08 Å [CoF₆ octahedron, angles 80 to 97°]. F1 has 2 Co at 2.08 Å (172° apart) and 3 Ba (1 at 2.77, 1 at 3.28 and 1 at 3.35 Å). F2 has 1 Co at 2.00 Å and 3 Ba (1 at 2.63 and 2 at 2.68 Å). F3 has 1 Co at 1.97 Å and 3 Ba (2 at 2.61 and 1 at 3.04 Å). F4 has 2 Co at 1.99 and 2.05 Å (146° apart) and 2 Ba at 2.80 Å. The shortest Ba–Co distance is 3.46 Å and Co–Co 3.86 Å.", "Formation energy: −2.770 eV per atom, from bcc Ba (space group Im-3m), ferromagnetic hcp Co (space group P6_3/mmc) and F₂ molecules.", "Magnetism: antiferromagnetic, with no net moment. Spins are opposed in half of the Co–Co pairs at 3.86 Å and in all at 4.16 Å. The spins form (111) layers 1.1 to 2.2 Å apart, two up and two down. The pairs that F bridges at over 140° are Co–F–Co at 3.86 Å (146°), half opposed; and Co–F–Co at 4.16 Å (172°), all opposed. The moments within atomic spheres, whose radii are about 0.4 of each atom's shortest bond and so grow with it, are Co ±2.46; F2 ±0.05; F3 ±0.05; F4 ±0.08 and 0.00 μB.", "This is the lowest state found from nine collinear starts. On the structure relaxed from parallel spins, rougher runs with fewer k-points give the states these energies in meV per Co, by the share of Co–Co pairs that are opposed: this order (half at 3.86 Å, all at 4.15 Å and half at 5.93 Å), −53; all at 3.86 Å, all at 4.15 Å and half at 5.93 Å, −48; none at 3.86 Å, all at 4.15 Å and half at 5.93 Å, −40; all at 3.86 Å, none at 4.15 Å and none at 5.93 Å, −10.8; parallel, 0. With each relaxed and with the full k-points, this state lies 57 meV per Co below parallel spins. The list leaves out further states, from −10.7 up.", "This order shifts atoms by up to 0.02 Å, which is averaged out in the structure above.", "Band gap (PBEsol): 0.42 eV, direct. That is in the zone of the magnetic cell, which is twice as large as the crystal's primitive cell and folds its bands."]}, "run_times": {"this_calculation": ["PBEsol single point, 13 runs: from 8 s (12 atoms, 72 k-points, light settings) to 48 s (12 atoms, 288 k-points, spin-polarised) on 4 vCPUs, summing to 5.4 min.", "PBEsol single point, 2 runs (24 atoms, spin-polarised): 17 s (50 k-points, light settings) and 70 s (144 k-points) on 16 vCPUs (AMD EPYC).", "PBEsol relaxation, 2 runs (spin-polarised, 6 steps): 16 s (12 atoms, 135 k-points) and 35 s (24 atoms, 60 k-points) on 16 vCPUs.", "PBEsol single point with band energies, 2 runs (24 atoms, 144 k-points, spin-polarised): 70 s (bands at 44 k-points) and 2.4 min (bands at 246 k-points) on 16 vCPUs.", "Together these used 1.9 vCPU-hours."]}}